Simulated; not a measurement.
{"formula": "Li2Rh2US6", "space_group": "C2/m", "property": "effective masses", "method": {"name": "r²SCAN without spin–orbit coupling or phonons, as the bare bands' conductivity masses, averaged over each edge's carriers at 300 K", "program": "The DFT code and BoltzTraP2 26.3.1", "known_error": "We have no test on magnets or on bands as narrow as its holes', whose masses depend strongly on the functional, and whose real carriers often hop as small polarons."}, "notes": ["A carrier's mass is the harmonic mean over directions.", "The distance to the next band is the least at one k-point, among the states within 0.1 eV of the edge.", "The masses are averaged over magnetic domains.", "The moments are held in their order, which a real crystal may have lost at 300 K. Another order, even of nearly the same energy, can halve or double a heavy mass.", "In reality an actinide's 5f bands are much changed by spin–orbit coupling and by correlation, which are left out, so the figures for any edge that is made of them are only a rough guide.", "The remaining notes are on the crystal's structure and ground state.", "A partly filled 5f shell has several states in r²SCAN, and a calculation can end in one that is up to 0.1 eV per atom above the lowest, with another gap and another ranking of the magnetic orders.", "The ground state's moments on uranium are the spins alone, without the orbital moments that spin–orbit coupling brings. The real moments on uranium, and their order, may be quite different, or they may vanish.", "r²SCAN puts the filled 5f levels of uranium too high and the empty ones too low, so the real gap may be much wider than r²SCAN's.", "The ground state's two gaps alone don't show whether spin–orbit coupling has inverted the bands.", "r²SCAN can choose the wrong magnetic order, or give one to a crystal that really has none."], "caution": "Some of these results are doubtful; see the notes after them.", "values": {"electron_mass_mₑ": 1.9, "electron_masses_by_direction_mₑ": {"at 7° from the normal to the bc plane": 1.3, "along b": 1.7, "at 7° from c": 4.7}, "electron_density_of_states_mass_mₑ": 3.2, "effective_density_of_conduction_states_at_300_K_per_cm3": 1.4e+20, "distance_to_the_next_conduction_band_of_its_spin_eV": 0.29, "hole_mass_mₑ": 11, "hole_masses_by_direction_mₑ": {"along b": 7.1, "at 4° from the normal to the bc plane": 13, "at 4° from c": 22}, "hole_density_of_states_mass_mₑ": 11, "effective_density_of_valence_states_at_300_K_per_cm3": 8.8e+20, "distance_to_the_next_valence_band_of_its_spin_eV": 0.01}, "structure": {"cell": {"a": 6.029, "b": 10.755, "c": 6.587, "beta": 108.33}, "sites": [["Li", "4g", 0, 0.163, 0], ["Rh", "4h", 0, 0.3345, 0.5], ["U", "2c", 0, 0, 0.5], ["S", "4i", 0.2869, 0, 0.2668], ["S", "8j", 0.2427, 0.3135, 0.2727]], "relaxed_in": "r²SCAN", "starting_structure": "a calculated one from the Alexandria database"}, "ground_state": {"method": "r²SCAN", "program": "dft", "energy_above_hull_meV_per_atom": 15, "magnetic_order": "antiferromagnetic"}, "notes_on_the_results": {"notes": ["The gap of these bands, 0.35 eV, is well under HSE06's, 1.79, so their edges may be other states than the real ones, or have other shapes.", "The magnetic cell is twice as large as the crystal's primitive cell. That folds the bands, so the next band can be the same one, brought from another wavevector."]}, "run_times": {"this_property": ["r²SCAN single point with band energies, 6 runs (22 atoms, 224 k-points, spin-polarised): from 1.7 min (bands at 2 k-points) to 3.5 min (bands at 320 k-points) on 16 vCPUs (Intel Xeon), summing to 15 min.", "BoltzTraP2, band interpolation and Boltzmann transport (22 atoms, 8 bands, 584 irreducible k-points): 6 s on 4 vCPUs (AMD EPYC).", "Together these used 4.1 vCPU-hours."]}}